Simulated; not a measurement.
{"formula": "Ba2Sr2Ca", "space_group": "Immm", "property": "magnetic moments under pressure", "method": {"name": "r²SCAN, from cells of slightly less and more volume with the shape and atoms relaxed, at 0 K", "program": "dft", "known_error": "In our tests of r²SCAN on three strongly magnetic metals, the net moment's fall with pressure was within 12% of the measured one in two of them, but three times too small in YFe₂, and in 29 crystals whose d ln m/d ln V was 1 or more, another meta-GGA found no magnetic order in half, and typically differed by a factor of two in the rest."}, "caution": "Some of these results are doubtful; see the notes after them.", "structure": {"cell": {"a": 4.125, "b": 6.832, "c": 20.157}, "sites": [["Ba", "4i", 0, 0, 0.2037], ["Sr", "4j", 0.5, 0, 0.4045], ["Ca", "2b", 0, 0.5, 0.5]], "relaxed_in": "r²SCAN", "starting_structure": "a calculated one from the Alexandria database"}, "values": {"log_moment_slope_with_log_volume": -0.01, "hydrostatic_bulk_modulus_GPa": 10.8}, "ground_state": {"method": "r²SCAN", "program": "dft", "energy_above_hull_meV_per_atom": 49, "magnetic_order": "ferrimagnetic", "kind_of_order_is_decided_in_this_method": false}, "notes_on_the_results": {"notes": ["With 2% less and more volume (steps of 0.02 in ln V), and the shape and atoms relaxed, in the same magnetic order, the pressure changes by +0.22 and −0.21 GPa, which is a bulk modulus of 10.8 GPa. Each 1% of volume changes a by 0.35%, b by 0.38% and c by 0.27%.", "The integral of the spin density's size, which is 0.55 μB per atom, changes by −0.01% when squeezed and by −0.05% when stretched, so d ln m/d ln V is −0.01.", "Its elastic constants didn't settle whether the structure is mechanically stable, and these results are for it with its symmetry kept.", "The remaining notes are on the crystal's structure and ground state.", "DFT often gives a metal weak moments that the real one lacks, so this one's may not be real."]}, "run_times": {"this_property": ["r²SCAN relaxation in a fixed cell, 6 runs (5 atoms, 320 k-points, spin-polarised): from 22 s (1 step) to 54 s (3 steps) on 16 vCPUs (Intel Xeon), summing to 3.9 min."]}}